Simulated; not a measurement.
{"formula": "CsBaVTe4", "space_group": "P2_1/m", "property": "Bader charges", "method": {"name": "r²SCAN+rVV10, with Bader's analysis of the density", "program": "our DFT code", "known_error": "In our tests on over 100 crystals, our DFT code's and VASP's mean charges of an element differed by 0.01 e in the median, and by about 0.3 e at most, in perchlorates, where our DFT code's match a calculation with all the electrons."}, "notes": ["Sites are numbered by element in the order of the structure's list, and are given only where an element's atoms differ by 0.05 e or more.", "A Bader charge is not an oxidation state: in a salt it's usually smaller, and in an alloy it also counts how the atoms share the space.", "Our own script averages the atoms' charges, and gives any maximum of the density on a bond between two like atoms of a non-metal or metalloid to those atoms.", "The values leave out spin–orbit coupling.", "The remaining notes are on the crystal's structure and ground state.", "Without spin–orbit coupling, a narrow gap in r²SCAN+rVV10 of a compound of Sb, Te, Hg or Tl can be too wide as well as too narrow."], "structure": {"cell": {"a": 7.117, "b": 7.575, "c": 10.64, "beta": 108.09}, "sites": [["Cs", "2e", 0.2311, 0.25, 0.4054], ["Ba", "2e", 0.6821, 0.25, 0.9724], ["V", "2e", 0.1259, 0.25, 0.7931], ["Te", "2e", 0.1923, 0.25, 0.0398], ["Te", "2e", 0.7706, 0.25, 0.6657], ["Te", "4f", 0.2925, 0.5093, 0.7325]], "relaxed_in": "r²SCAN+rVV10", "starting_structure": "a calculated one from the Alexandria database"}, "values": {"mean_charges_e": {"Cs": 0.79, "Ba": 1.41, "V": 1.15, "Te": -0.84}, "charges_of_unlike_sites_e": {"Te1": -0.95, "Te2": -0.8, "Te3": -0.8}, "mean_basin_volumes_Å3": {"Cs": 39.3, "Ba": 28.9, "V": 12.5, "Te": 48.0}}, "ground_state": {"method": "r²SCAN+rVV10", "program": "our DFT code", "energy_above_hull_meV_per_atom": 65, "magnetic_order": "none"}, "run_times": {"this_property": ["Our DFT code, r²SCAN+rVV10 single point with Bader charges (14 atoms, 72 k-points): 26 s on 16 vCPUs (Intel Xeon)."]}}